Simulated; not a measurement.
{"film": "amorphous In–Ga oxide (In:Ga = 1:5)", "defect": "a proton", "series": "Protons in whole cells of amorphous In–Ga–Zn oxides, from film to film", "method": "Plane-wave PAW DFT in our DFT code, at the one k-point (¼, ¼, ¼) and at the film's own fixed lattice. r²SCAN found the structures, with the middle of a smooth cutoff at 330 eV in the searches and then at 540 eV. HSE06, DD-PBE0 and HISS are single points at those structures, at 510 eV. DD-PBE0 has 1/ε∞ = 0.298 of exact exchange, by the film's calculated ε∞, and HISS is a double range-separated hybrid. An even number of electrons was relaxed without spin, and then tested for a lower magnetic state in r²SCAN, but not in the hybrids. \"HSE06, relaxed\" has each structure converged again in HSE06. The search alone was at the k-point (½, ½, ½). A site is named by the metals about its O in the perfect film. The proton was relaxed from three starts on every O, and from more on the lower ones, with no anneal of the film. The hydride was relaxed in holes throughout the cell, and again about the lowest. A minimum or a hop wasn't kept if its atoms that move over 0.5 Å are 20 or more, and form a chain across the cell, and so join their own images. A glass can relax for good when it's disturbed. So at low or limiting minima the defect was undone and the film relaxed, and any gain of over 0.05 eV was added back there, and at each minimum that is nearer to that film than to the first. That test can miss a gain, so a low site may still owe some of its depth to one. It can also find a gain that a form hadn't taken, which puts that form too high. H⁻ was also searched at a few single sites of the same cell, at (¼, ¼, ¼) and with its hops. The lowest of those forms count too where, after tests for a chain and for a gain, they lie clearly under the others in r²SCAN or in a hybrid's single point. At −1, H was also searched throughout the cell as a hydroxyl beside two electrons that metals trap, mostly by drawing two metals together as the O between them made way. That search was at (¼, ¼, ¼), and passed over any form whose undoing left the glass itself lower. Each such form has its own correction for images. It had no hops, so how fast it arises is unknown. Hops between those minima were then tried in rounds, the likeliest to carry the flow first, by nudged elastic bands or from guessed saddles, and each saddle was converged and relaxed down both sides. It gets the lesser of their gains, and lies no lower than either. A converged elastic band also joins its own ends, at its top, and a low one that failed to was run longer, with twice the images. A band can step over a narrow saddle or a gain, or pass through a minimum or a hop that spans the cell, and so may join its ends too low. The search paired only minima whose O lie within 3.5 Å in the perfect film, and tried at most two hops between two O. But the film can shift two O together, so a last stage also allowed pairs whose O lie further apart, and any hop that was guessed to be low. It tried those that were likely to lower the way across, in up to six rounds. The long-range barrier is the top of the lowest way that was found from a site to its own periodic image, over the cell's lowest site, without the zero-point energy. The diffusivity D is that of one defect in equilibrium on the whole periodic network, as the mean of three axes. The search aims at the lowest way in any direction, so D is often that of one channel, which repeats from cell to cell. Rates are from harmonic transition-state theory with quantum modes and no thermal expansion, times Skodje and Truhlar's tunnelling factor for a parabolic barrier. A prefactor is one saddle's rate divided by exp(−barrier/kT), so it includes the zero-point energy, which the barrier leaves out. Every method's rate has r²SCAN's prefactor, in which any other mode within 15 cm⁻¹ of zero counts as 15. The modes are the whole cell's, at the search's settings. A site's share of the time includes its vibrations' free energy, and a rate from the lowest site counts only for that site's share. Only the sites and saddles that matter most were converged at 540 eV, and have their own hybrids and modes. The rest keep the search's energies, moved as those moved on average, though a hybrid can reorder them by a few tenths of an eV. A linear fit of ours, of the hybrids' energies to interatomic distances, then picked any further minima of charge +1 that a hybrid might put under the lowest, and up to three of those were converged too. One was passed over if it lay in another relaxed film, or if its own or a neighbour's undoing showed a gain in r²SCAN, or by that fit one of over half its depth in a hybrid. No value is the fit's. It also picked saddles to converge, where their assumed heights made a hybrid's way across seem too low or too high. A step's free energy is never taken as lower than that of either end. Where unconverged minima more than halved D in that way, the weightiest were converged too. A missed hop would make D too low, and a missed deeper site too high. A real film also has rarer and deeper sites than one cell, and other defects that trap, so fewer defects should move more slowly there. A formation energy has the Fermi level at the same method's conduction edge, with the atoms at rest, counts O from ½O₂ and H from ½H₂, and has Kumagai and Oba's correction for a charge's images, as the mean over the cell's converged structures at that charge. The level is the Fermi level at which the lowest forms that were found at the two charges tie, wherever they lie in the cell. It's counted from that edge, so one in the gap is negative. D at the edge is for the Fermi level at the conduction edge, if the proton freely becomes the cell's lowest hydride or, where that was searched, its lowest hydroxyl beside two trapped electrons, which are assumed not to move. It counts H's own three modes in each. A hydride can in fact hop, which may raise it by several decades where the (+1/−1) level is in the gap, while a lower form at −1 would lower it. In, Ga and Zn count as bonded to O within 2.65, 2.35 and 2.5 Å, and to H within 2.45, 2.2 and 2.25. A bond to O is broken or made if it passes that by 0.15 Å on both sides. Each quantity is over those cells that have it. In 1 of the cells a low site came from another search, and is taken to be in equilibrium with the rest, though no hop joins it to the network.", "film's_making": "The film is modelled by 8 cubic, periodic and stoichiometric cells of 180 atoms, with no surface and no hydrogen of their own. A learned potential cooled each from a melt, at 10 K/ps from 1,900 to 700 K, at no pressure. r²SCAN relaxed the cells to zero pressure, though a cube keeps a shear stress of about 1 GPa, and aged them: it put a vacancy (neutral, and +2) or a proton at each O, or a hydride beside each metal atom, relaxed, undid that and relaxed again, and kept any form that was over 0.04 eV lower with no O–O or metal–metal bond. A wider search can still find lower ones. A sputtered or ALD film isn't made so, and its structure may differ.", "known_errors": {"sites": "In six cells of different compositions, r²SCAN's search for the proton went on with more starts at every O and about 70% more hops, which lowered the lowest site in one, by 0.06 eV. An anneal by a learned potential, of 32 ps at up to 900 K, then led to a deeper site in two, by 0.12 and 0.18 eV (9 and 15% of the long-range barrier), or in all six, by up to 0.5, if changes that span the cell count. None of those cells was of lowered density. Some of a site's depth in a hybrid may be a gain of the film's that r²SCAN lacks. The remaining tests were of defects at single sites in such films. Forms in five compositions were relaxed again in cells eight times as large, in r²SCAN at the lower cutoff and with no new search. Some bare vacancies then gave their electrons to the band, and fell by 0.4 to 1.5 eV (30% of r²SCAN's gap or more), so the small cell can hold forms that a film wouldn't. They were all three neutral ones whose filled level lay within 0.3 eV of the conduction edge, three of 13 from there to 0.7, and seven of nine at +1 within 0.6, but none of 13 deeper forms. With electrons kept at the defect, 39 levels moved by 0.05 eV (root mean square; 4% of that gap), and 81 formation energies by 0.06, but 20 others, in which more than five atoms move over 0.5 Å, by 0.18 (15%). At the same structures, 16 r²SCAN levels differed in VASP by 0.04 eV, and 40 formation energies by 0.07 (root mean squares; 3 and 5% of the gap). From each method's conduction edge, 29 levels lay on average 0.57 eV higher in r²SCAN than in the RPA with G₀W₀'s edge, and 0.40 higher in HSE06 (19 and 14% of G₀W₀'s gap). DD-PBE0's and HISS's differed from the RPA's by 2 and 5% of it (root mean squares), though their gaps are 17% wider. Those tests were made before the hydroxyl was searched at −1. With about twice the starts its energy stayed within 0.05 eV at 17 of 24 sites, fell at six, by up to 0.3 eV (about 25% of r²SCAN's gap), and rose at one, by 0.4. A site then also starts from the whole cell's other minima, which lowered about one in eight, by a median of 0.3 eV and up to 1.2. Others may be missed by as much. In cells eight times as large, 20 forms with two electrons trapped beside one H were relaxed again too. Five of the nine whose filled level lay over r²SCAN's conduction edge or within 0.3 eV of it gave them to the band, but none of 11 deeper ones. With their electrons kept, their levels moved by 0.05 eV (root mean square; 3% of r²SCAN's gap). With the hydroxyl, 13 r²SCAN levels differed in VASP by 0.02 eV (2% of the gap), and 11 lay on average 0.57 eV over the RPA's, HSE06's 0.36 over, DD-PBE0's 0.04 under and HISS's 0.06 over (19, 12, 1 and 2% of G₀W₀'s gap). The correction for images puts its whole charge at the H, which by a model of two point charges lowers its level by about 0.02 eV.", "diffusion": "In six cells of different compositions, r²SCAN's search went on with more starts at every O and about 70% more hops, but within its limits on which minima it pairs. That moved the barrier by at most 0.04 eV (3%), and D at 300 °C by at most 0.4 of a decade. An anneal by a learned potential, of 32 ps at up to 900 K, then led to a deeper site in two, by 0.12 and 0.18 eV (9 and 15% of the barrier, and about a decade in D), or in all six, by up to 0.5, if changes that span the cell count. In 14 cells the lowest site and the two weightiest saddles were converged again in a cell eight times as large, in r²SCAN at the lower cutoff and with no new search. The heights of 27 saddles moved by 0.12 eV (root mean square; 9% of the mean barrier), and by up to 0.3, while 1 didn't converge. None of those cells was of lowered density. Some of a site's depth in a hybrid may be a gain of the film's that r²SCAN lacks. The remaining tests were of single hops in such films. At the full cutoff and with opposite finite differences, 12 hops' r²SCAN prefactors moved by 0.08 of a decade (root mean square; 20%), but the harmonic approximation itself wasn't tested. At the same structures, 31 r²SCAN barriers differed in VASP by 0.05 eV (root mean square; 6%). Against the RPA at the same structures, 36 barriers of defects with H were on average 12% lower in r²SCAN, and 7 to 8% in HSE06 and DD-PBE0, while HISS's scattered by 12%. For 24 of bare vacancies, the root mean square difference was 5% in HSE06 and DD-PBE0, 10% in r²SCAN and 14% in HISS."}, "lab_check": {"sites": "We found no measured thermodynamic level or formation energy of this defect in an amorphous film, so those and their trends with composition are unchecked. r²SCAN and HSE06 make H a shallow donor in crystalline ZnO, In₂O₃ and β-Ga₂O₃, as H or muonium is observed to be, while DD-PBE0 and HISS put its (+1/−1) level 0.3 eV under β-Ga₂O₃'s conduction edge. In dense amorphous InGaZnO₄ each method makes the lowest H⁺ stabler than the lowest H⁻ up to the conduction edge, in all eight cells, and in HSE06 no neutral atom was stable at any of 58 sites, as measured carriers and muons imply. A hydroxyl beside two trapped electrons, which was searched after that check, is stabler than the cell's lowest H⁺ at the edge in one of them in DD-PBE0 and HISS, and in none in r²SCAN or HSE06. With no bar set, H⁻'s filled level there (at the 50 or so sites where it stood out from the valence band) was on average 27% shallower in HSE06 than a measured state that grows with H but may be OH's, and 3 to 6% deeper in HISS and DD-PBE0. Five of hydrogen's harmonic wavenumbers in crystalline ZnO and In₂O₃ were 5.3% from measured ones in r²SCAN (root mean square, with the stretches' anharmonicity taken out), which just misses our bar of 5%. HSE06's gap of amorphous InGaZnO₄ is 21% under measured ones, and DD-PBE0's and HISS's are 8 to 9% over.", "diffusion": "For H⁺ in crystalline In₂O₃, HSE06's diffusivity at 450 °C was 6 times the measured one, within our bar of 30 times, but its activation energy was 44% (0.21 eV) too high, which misses our bar of 25%. In amorphous InGaZnO₄, HSE06's diffusivity (a geometric mean of eight cells) was off from four measured ones by a factor of 12 (from the logarithms' root mean square), within the bar of 30, being about 12 times too low at 100 °C and 19 times too high at 400. Its activation energy was 54% (0.44 eV) over the slope through those four, which misses the bar of 25%, and the other methods' were 46 to 68% over. The search was widened after the first comparison, in which HSE06 had a factor of 14 and 61%. The four are from one study, by way of a later paper's figure, of films rich in H whose ratio we took to be 1:1:1, and don't lie on one line: deuterium's slope up to 200 °C is 0.89 eV, and H's from 300 °C is 1.29. In crystalline ZnO, where we set no bar as measured slopes disagree, HSE06's diffusivity at 300 °C was about 85 times two measured ones, which traps may lower. Models of films' anneals and transistors' drift that were built on like calculations have missed their tests against measurements."}, "density_g/cm³": 5.5, "cells": 8, "the level (+1/−1) between a cell's lowest forms, with H⁻ alone at −1, from the conduction edge, in eV": {"cells": 8, "mean": {"r²SCAN": 0.7, "HSE06": 0.52, "DD-PBE0": 0.03, "HISS": 0.15, "HSE06, relaxed": 0.49}, "standard_deviation": {"r²SCAN": 0.18, "HSE06": 0.18, "DD-PBE0": 0.18, "HISS": 0.2, "HSE06, relaxed": 0.18}, "least": {"r²SCAN": 0.45, "HSE06": 0.27, "DD-PBE0": -0.22, "HISS": -0.09, "HSE06, relaxed": 0.23}, "most": {"r²SCAN": 0.99, "HSE06": 0.84, "DD-PBE0": 0.37, "HISS": 0.55, "HSE06, relaxed": 0.81}}, "the level (+1/−1) between a cell's lowest forms, with the lower of H⁻ and a hydroxyl beside two trapped electrons, from the conduction edge, in eV": {"cells": 8, "mean": {"r²SCAN": 0.57, "HSE06": 0.35, "DD-PBE0": -0.13, "HISS": 0.05, "HSE06, relaxed": 0.32}, "standard_deviation": {"r²SCAN": 0.18, "HSE06": 0.2, "DD-PBE0": 0.21, "HISS": 0.22, "HSE06, relaxed": 0.19}, "least": {"r²SCAN": 0.36, "HSE06": 0.11, "DD-PBE0": -0.37, "HISS": -0.21, "HSE06, relaxed": 0.09}, "most": {"r²SCAN": 0.88, "HSE06": 0.69, "DD-PBE0": 0.23, "HISS": 0.41, "HSE06, relaxed": 0.67}}, "a cell's lowest formation energy at charge +1, with the Fermi level at the conduction edge, in eV": {"cells": 8, "mean": {"r²SCAN": -0.82, "HSE06": -0.63, "DD-PBE0": -0.15, "HISS": -0.29, "HSE06, relaxed": -0.6}, "standard_deviation": {"r²SCAN": 0.19, "HSE06": 0.2, "DD-PBE0": 0.2, "HISS": 0.24, "HSE06, relaxed": 0.2}, "least": {"r²SCAN": -1.22, "HSE06": -1.05, "DD-PBE0": -0.58, "HISS": -0.74, "HSE06, relaxed": -1.02}, "most": {"r²SCAN": -0.66, "HSE06": -0.46, "DD-PBE0": 0.04, "HISS": -0.05, "HSE06, relaxed": -0.44}}, "a cell's lowest formation energy at charge −1 as H⁻, with the Fermi level at the conduction edge, in eV": {"cells": 8, "mean": {"r²SCAN": 0.58, "HSE06": 0.42, "DD-PBE0": -0.09, "HISS": 0.0, "HSE06, relaxed": 0.39}, "standard_deviation": {"r²SCAN": 0.21, "HSE06": 0.2, "DD-PBE0": 0.21, "HISS": 0.22, "HSE06, relaxed": 0.21}, "least": {"r²SCAN": 0.17, "HSE06": -0.02, "DD-PBE0": -0.53, "HISS": -0.44, "HSE06, relaxed": -0.05}, "most": {"r²SCAN": 0.87, "HSE06": 0.64, "DD-PBE0": 0.16, "HISS": 0.35, "HSE06, relaxed": 0.61}}, "the long-range barrier at charge +1, in eV": {"cells": 8, "mean": {"r²SCAN": 1.42, "HSE06": 1.45, "DD-PBE0": 1.46, "HISS": 1.52, "HSE06, relaxed": 1.45}, "standard_deviation": {"r²SCAN": 0.11, "HSE06": 0.11, "DD-PBE0": 0.13, "HISS": 0.2, "HSE06, relaxed": 0.1}, "least": {"r²SCAN": 1.3, "HSE06": 1.31, "DD-PBE0": 1.27, "HISS": 1.2, "HSE06, relaxed": 1.32}, "most": {"r²SCAN": 1.59, "HSE06": 1.6, "DD-PBE0": 1.62, "HISS": 1.74, "HSE06, relaxed": 1.59}}, "D's activation energy from 100 to 400 °C, in eV": {"cells": 8, "mean": {"r²SCAN": 1.33, "HSE06": 1.37, "DD-PBE0": 1.4, "HISS": 1.45, "HSE06, relaxed": 1.37}, "standard_deviation": {"r²SCAN": 0.16, "HSE06": 0.13, "DD-PBE0": 0.13, "HISS": 0.17, "HSE06, relaxed": 0.14}, "least": {"r²SCAN": 1.06, "HSE06": 1.18, "DD-PBE0": 1.25, "HISS": 1.19, "HSE06, relaxed": 1.17}, "most": {"r²SCAN": 1.57, "HSE06": 1.57, "DD-PBE0": 1.57, "HISS": 1.71, "HSE06, relaxed": 1.57}}, "the formation energy at charge +1 at the top of the lowest way of hops across a cell, with the Fermi level at the conduction edge, in eV": {"cells": 8, "mean": {"r²SCAN": 0.6, "HSE06": 0.82, "DD-PBE0": 1.31, "HISS": 1.22, "HSE06, relaxed": 0.85}, "standard_deviation": {"r²SCAN": 0.11, "HSE06": 0.12, "DD-PBE0": 0.12, "HISS": 0.13, "HSE06, relaxed": 0.12}, "least": {"r²SCAN": 0.36, "HSE06": 0.55, "DD-PBE0": 1.04, "HISS": 0.94, "HSE06, relaxed": 0.58}, "most": {"r²SCAN": 0.75, "HSE06": 0.97, "DD-PBE0": 1.46, "HISS": 1.34, "HSE06, relaxed": 1.0}}, "log10 of D, in cm²/s, at 100 °C": {"cells": 8, "mean": {"r²SCAN": -19.4, "HSE06": -19.7, "DD-PBE0": -19.9, "HISS": -20.6, "HSE06, relaxed": -19.6}, "standard_deviation": {"r²SCAN": 1.9, "HSE06": 1.7, "DD-PBE0": 1.6, "HISS": 2.0, "HSE06, relaxed": 1.7}}, "log10 of D, in cm²/s, at 200 °C": {"cells": 8, "mean": {"r²SCAN": -15.6, "HSE06": -15.8, "DD-PBE0": -15.9, "HISS": -16.4, "HSE06, relaxed": -15.7}, "standard_deviation": {"r²SCAN": 1.4, "HSE06": 1.3, "DD-PBE0": 1.3, "HISS": 1.5, "HSE06, relaxed": 1.3}}, "log10 of D, in cm²/s, at 300 °C": {"cells": 8, "mean": {"r²SCAN": -13.1, "HSE06": -13.2, "DD-PBE0": -13.3, "HISS": -13.7, "HSE06, relaxed": -13.2}, "standard_deviation": {"r²SCAN": 1.1, "HSE06": 1.1, "DD-PBE0": 1.1, "HISS": 1.2, "HSE06, relaxed": 1.1}}, "log10 of D, in cm²/s, at 400 °C": {"cells": 8, "mean": {"r²SCAN": -11.4, "HSE06": -11.4, "DD-PBE0": -11.5, "HISS": -11.9, "HSE06, relaxed": -11.4}, "standard_deviation": {"r²SCAN": 0.9, "HSE06": 0.9, "DD-PBE0": 0.9, "HISS": 1.0, "HSE06, relaxed": 0.9}}, "log10 of D at the edge, in cm²/s, at 100 °C": {"cells": 8, "mean": {"r²SCAN": -19.4, "HSE06": -19.7, "DD-PBE0": -24.1, "HISS": -22.2, "HSE06, relaxed": -19.6}, "standard_deviation": {"r²SCAN": 1.9, "HSE06": 1.7, "DD-PBE0": 3.0, "HISS": 1.1, "HSE06, relaxed": 1.7}}, "log10 of D at the edge, in cm²/s, at 200 °C": {"cells": 8, "mean": {"r²SCAN": -15.6, "HSE06": -15.8, "DD-PBE0": -19.2, "HISS": -17.7, "HSE06, relaxed": -15.7}, "standard_deviation": {"r²SCAN": 1.4, "HSE06": 1.3, "DD-PBE0": 2.4, "HISS": 0.9, "HSE06, relaxed": 1.3}}, "log10 of D at the edge, in cm²/s, at 300 °C": {"cells": 8, "mean": {"r²SCAN": -13.1, "HSE06": -13.2, "DD-PBE0": -16.0, "HISS": -14.7, "HSE06, relaxed": -13.2}, "standard_deviation": {"r²SCAN": 1.1, "HSE06": 1.1, "DD-PBE0": 2.0, "HISS": 0.7, "HSE06, relaxed": 1.1}}, "log10 of D at the edge, in cm²/s, at 400 °C": {"cells": 8, "mean": {"r²SCAN": -11.4, "HSE06": -11.4, "DD-PBE0": -13.8, "HISS": -12.7, "HSE06, relaxed": -11.4}, "standard_deviation": {"r²SCAN": 0.9, "HSE06": 0.9, "DD-PBE0": 1.7, "HISS": 0.6, "HSE06, relaxed": 0.9}}, "r²SCAN's_energy_at_charge_+1,_over_its_cell's_mean,_by_the_metals_about_the_O_eV": {"Ga2": "-0.58, with a standard deviation of 0.36 over 18 sites", "In2Ga": "-0.14, with a standard deviation of 0.27 over 44 sites", "InGa2": "-0.05, with a standard deviation of 0.33 over 294 sites", "Ga3": "0.04, with a standard deviation of 0.36 over 384 sites", "Ga4": "0.12, with a standard deviation of 0.38 over 24 sites", "In2Ga2": "0.18, with a standard deviation of 0.41 over 40 sites", "InGa3": "0.21, with a standard deviation of 0.42 over 33 sites"}}